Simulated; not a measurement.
{"fragment": "CH4", "formula": "CH4", "face": "Ru(10-11)", "about": "Part of a network of reactions for the thermal atomic layer deposition of Ru on itself. The slab was cut from the crystal at rev-vdW-DF2's lattice (a = 2.711, c = 4.276 Å), and is 6.5 Å thick, with its lowest 50% of atoms held. In rev-vdW-DF2 its surface energy is 10% above that of the lowest face that was tried, (0001). In rev-vdW-DF2's tests of this slab with Cl, CO and an adatom, a finer k-mesh than the energies' moved an energy of adsorption by up to 0.02 eV (1.0%), a wider cell (where the site was the same) by 0.008 eV (0.4%), and more held layers by 0.09 eV (4.8%), where the percentages are of those energies' mean size.", "method": "Plane-wave PAW DFT. rev-vdW-DF2 made the structures and vibrations, from starts that learned potentials proposed, and r²SCAN+rVV10, optB88-vdW and RPBE are single points on those structures. optB88-vdW is close kin to rev-vdW-DF2, so their agreement shows little, and RPBE has no dispersion, so it binds large fragments too weakly. A star marks what is adsorbed. Each fragment is alone in its cell on a clean face, where a film that grows is crowded and rough. Energies are electronic, with no zero-point energy unless they say so. The slab is Ru56, with its lowest 28 atoms held, in a cell of 0.93 nm² by 25 Å, with a dipole correction. Its k-mesh is 2×2 shifted for structures and 3×3 for energies, which are extrapolated from a Gaussian smearing of 0.2 eV. Each energy had a search for lower electronic states. rev-vdW-DF2's also tested for a magnet, and the other methods have spin only where it found one. Free molecules and solids were relaxed in rev-vdW-DF2 too, in cells and meshes of their own, and each method has one cutoff for them and the slab. Atoms count as bonded within 1.22 times the sum of their covalent radii plus 0.1 Å, and hollows of different stacking aren't told apart. Wavenumbers are with the slab held still, so by the reduced mass the stretch of a bond to one of its atoms is too low, by up to about half where that atom is much the lighter.", "search": "The learned potential PET-MAD relaxed 32 starts, which were made by docking it at random sites. It then tried 16 changes to the lowest. Another learned potential relaxed 96 more starts. DFT relaxed 5 of the proposed structures.", "known_errors": ["Against 9 binding energies of H, O and small molecules on Ru, Rh and Ir, derived from measurements, the mean absolute error was 0.33 eV (29% of the mean size) in rev-vdW-DF2, 0.49 (43%) in r²SCAN+rVV10, 0.33 (29%) in optB88-vdW and 0.29 (25%) in RPBE. In rev-vdW-DF2, all of them were too strong. RPBE's error is mostly that of NH₃ and two alkanes, which it binds too weakly or not at all. In rev-vdW-DF2, 7 differences between them of over 0.2 eV (0.61 on average) were 25% off, and 100% had the right sign. So rev-vdW-DF2 missed our pass mark (0.2 eV and 25%, with differences under 50% off and 85% right in sign). Trends between faces are barely tested. No measured case had a halogen, a precursor or a large ligand, or was on Mo or a compound.", "A random 75 early fragments were searched again, about three times as hard and from another seed. In rev-vdW-DF2 that found a state over 0.1 eV lower (3% of a mean formation energy) in 6 of them, by at most 0.8 eV. The larger ones among them had had about 50 to 65 starts on PET-MAD, where later ones have 112."], "adsorption_energy_eV": {"reaction": "CH4(g) → CH4*", "rev-vdW-DF2": -0.18, "r²SCAN+rVV10": -0.27, "optB88-vdW": -0.21, "RPBE": 0.17, "range": "0.44 eV, 212% of their mean size (0.09 eV without RPBE)", "signs": "differ, but only by RPBE's"}, "desorption": {"about": "Whole, by detailed balance with an ideal gas, assuming that every collision sticks with no barrier, on 15 sites a nm². It may react sooner. The adsorbate's atoms vibrate harmonically on a rigid slab, with imaginary modes and those under 50 cm⁻¹ raised to that, which understates the entropy of what is loosely bound.", "°C": [200, 300, 400], "rev-vdW-DF2_zero_point_change_on_adsorbing_eV": 0.01, "free_energy_of_adsorption_at_10_Pa_eV": {"rev-vdW-DF2": [0.67, 0.84, 1.0], "r²SCAN+rVV10": [0.58, 0.75, 0.91], "optB88-vdW": [0.65, 0.81, 0.98]}, "log10_rate_constant_per_s": {"rev-vdW-DF2": [11.5, 11.6, 11.7], "r²SCAN+rVV10": [10.5, 10.9, 11.1], "optB88-vdW": [11.2, 11.4, 11.5], "range": [1.0, 0.7, 0.6]}, "unbound_at_this_structure_or_too_weakly_bound_for_a_rate_in": ["RPBE"]}, "in_rev-vdW-DF2": {"bonded": "no bond to the slab", "bonds_to_the_slab_Å": "none, and the nearest contact is 2.22 Å", "own_bonds_Å": {"C1–H2": 1.1, "C1–H3": 1.1, "C1–H4": 1.12, "C1–H5": 1.1}, "bader_charge_e": -0.0, "bader_charges_e": {"C1": -0.04, "H2": 0.02, "H3": 0.02, "H4": -0.03, "H5": 0.02}, "work_function_eV": {"clean": 5.2, "with_it": 4.84}, "largest_move_of_a_slab_atom_Å": 0.04, "wavenumbers_cm-1": "38 61 65 83 153 214 1204 1266 1309 1469 1487 2748 2969 3040 3065", "structure_Å": "C1 0.00 0.00 2.95; H2 0.21 -0.90 3.53; H3 0.17 0.91 3.54; H4 0.73 0.02 2.10; H5 -1.04 -0.02 2.60"}, "run_times": ["a search for a fragment's poses with the learned potential PET-MAD (61 atoms): 153 s on 16 vCPUs (Intel Xeon).", "relaxations with a learned potential, and not DFT (61 atoms): 9 s on one shared H100.", "rev-vdW-DF2 relaxation of a slab, 6 runs (56 to 61 atoms): 27 to 418 s each on 16 vCPUs (AMD EPYC, Intel Xeon).", "rev-vdW-DF2 single point on a slab, with a search for lower electronic states, 3 runs (56 to 61 atoms): 19 to 425 s each on 16 vCPUs (AMD EPYC, Intel Xeon).", "r²SCAN+rVV10 single point on a slab, with a search for lower electronic states, 2 runs (56 to 61 atoms): 107 to 450 s each on 16 vCPUs (AMD EPYC, Intel Xeon).", "optB88-vdW single point on a slab, with a search for lower electronic states, 2 runs (56 to 61 atoms): 68 to 111 s each on 16 vCPUs (Intel Xeon).", "RPBE single point on a slab, with a search for lower electronic states, 2 runs (56 to 61 atoms): 29 to 34 s each on 16 vCPUs (AMD EPYC).", "rev-vdW-DF2 force constants of an adsorbate by finite differences in the DFT code (61 atoms): 653 s on 16 vCPUs (Intel Xeon)."]}